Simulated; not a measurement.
{"series": "dissociative adsorption, as the reaction changes (crystal: Ge; face: (001)-2×1; cover of the other sites: none; at neighbouring atoms of two dimers in one row (bare Ge and bare Sn))", "what_changes": "the reaction", "about": "These values are gathered from the members' own records, and the series may have further members that aren't given here. A pair of members is compared in the methods that have both. The methods disagree on it if two put it in opposite orders, each by more than any stated margin, and it's otherwise too close to tell if one is within that margin. Signs are counted likewise. A percentage is null where the mean size is within the margin. Agreement between methods doesn't show that they're right.", "quantities": [{"quantity": "the barrier from the lowest earlier minimum on the surface to the saddle, in eV", "methods_and_checks": ["Plane-wave PAW DFT on slabs in the DFT code, with no zero-point terms. A learned potential proposed the structures, r²SCAN+rVV10 converged them, and any other method is a single point on those. This sort of step missed our check against measurements. Against 3 measured activation energies of hydrides' and HCl's sticking on Si(001) and Ge(001), with zero-point terms added and the lowest of our mechanisms for each, r²SCAN+rVV10 was off by 0.33 eV on average (98% of their mean size), and too low in each. On the same structures the error was 0.26 eV (77%) in HSE06-D3(BJ), 0.21 eV (62%) in rev-vdW-DF2, 0.19 eV (57%) in RPBE. An apparent activation energy of sticking is only a rough measure of the saddle's energy from the gas. RPBE has no dispersion term, so can put a state that dispersion binds, as it does a large adsorbed molecule, far too high. The methods' agreement is therefore also counted without it."], "members": [{"member": "AsH₂C(CH₃)₃(g) → AsHC(CH₃)₃* + H*", "note": "Its reaction energy is for the product in which AsHC(CH₃)₃ goes to the Sn atom and H to the Ge atom, and its other values are for a path on which AsHC(CH₃)₃ goes to the Ge atom and H to the Sn atom.", "r²SCAN+rVV10": 0.73, "HSE06-D3(BJ)": 0.9, "rev-vdW-DF2": 0.72, "RPBE": 0.71}, {"member": "AsH₃(g) → AsH₂* + H*", "note": "Its own record lists a doubt. Its reaction energy is for the product in which AsH₂ goes to the Sn atom and H to the Ge atom, and its other values are for a path on which AsH₂ goes to the Ge atom and H to the Sn atom.", "r²SCAN+rVV10": 0.64, "HSE06-D3(BJ)": 0.76, "rev-vdW-DF2": 0.65, "RPBE": 0.67}, {"member": "BH₃(g) → BH₂* + H*", "note": "In its lowest product a fragment is also bonded to a further atom of the surface, and other members may have missed such a form.", "r²SCAN+rVV10": 0.94, "HSE06-D3(BJ)": 0.96, "rev-vdW-DF2": 0.88, "RPBE": 0.9}, {"member": "GeH₄(g) → GeH₃* + H*", "r²SCAN+rVV10": 0.71, "HSE06-D3(BJ)": 0.84, "rev-vdW-DF2": 0.69, "RPBE": 0.58}, {"member": "Ge₂H₆(g) → Ge₂H₅* + H*", "note": "Its own record lists a doubt.", "r²SCAN+rVV10": 0.63, "HSE06-D3(BJ)": 0.75, "rev-vdW-DF2": 0.58, "RPBE": 0.58}, {"member": "H₂O(g) → OH* + H*", "r²SCAN+rVV10": 0.88, "HSE06-D3(BJ)": 1.06, "rev-vdW-DF2": 0.9, "RPBE": 0.95}, {"member": "NH₃(g) → NH₂* + H*", "r²SCAN+rVV10": 1.51, "HSE06-D3(BJ)": 1.67, "rev-vdW-DF2": 1.48, "RPBE": 1.55}, {"member": "PH₃(g) → PH₂* + H*", "note": "Its reaction energy is for the product in which PH₂ goes to the Sn atom and H to the Ge atom, and its other values are for a path on which PH₂ goes to the Ge atom and H to the Sn atom.", "r²SCAN+rVV10": 0.82, "HSE06-D3(BJ)": 0.95, "rev-vdW-DF2": 0.84, "RPBE": 0.86}, {"member": "SbH₃(g) → SbH₂* + H*", "note": "Its own record lists a doubt. In its lowest product a fragment is also bonded to a further atom of the surface, and other members may have missed such a form. Its reaction energy is for the product in which SbH₂ goes to the Sn atom and H to the Ge atom, and its other values are for a path on which SbH₂ goes to the Ge atom and H to the Sn atom.", "r²SCAN+rVV10": 0.42, "HSE06-D3(BJ)": 0.53, "rev-vdW-DF2": 0.45, "RPBE": 0.49}, {"member": "SiHCl₃(g) → SiCl₃* + H*", "r²SCAN+rVV10": 0.65, "HSE06-D3(BJ)": 0.74, "rev-vdW-DF2": 0.65, "RPBE": 0.7}, {"member": "SiH₂Cl₂(g) → SiHCl₂* + H*", "r²SCAN+rVV10": 0.53, "HSE06-D3(BJ)": 0.68, "rev-vdW-DF2": 0.58, "RPBE": 0.51}, {"member": "SiH₃CH₃(g) → SiH₂CH₃* + H*", "r²SCAN+rVV10": 0.78, "HSE06-D3(BJ)": 0.93, "rev-vdW-DF2": 0.78, "RPBE": 0.63}, {"member": "SiH₃Cl(g) → SiH₂Cl* + H*", "r²SCAN+rVV10": 0.63, "HSE06-D3(BJ)": 0.78, "rev-vdW-DF2": 0.66, "RPBE": 0.5}, {"member": "SiH₄(g) → SiH₃* + H*", "r²SCAN+rVV10": 0.72, "HSE06-D3(BJ)": 0.86, "rev-vdW-DF2": 0.74, "RPBE": 0.6}, {"member": "Si₂H₆(g) → Si₂H₅* + H*", "note": "Its own record lists a doubt.", "r²SCAN+rVV10": 0.63, "HSE06-D3(BJ)": 0.85, "rev-vdW-DF2": 0.73, "RPBE": 0.55}, {"member": "Si₃H₈(g) → SiH(SiH₃)₂* + H*", "note": "Its own record lists a doubt.", "r²SCAN+rVV10": 0.71, "HSE06-D3(BJ)": 0.91, "rev-vdW-DF2": 0.68, "RPBE": 0.38}, {"member": "SnH₄(g) → SnH₃* + H*", "note": "Its value was withheld."}], "agreement": {"margin": 0.03, "all methods but RPBE": {"on_each_member's_sign": {"agree": 16, "disagree": 0}, "on_each_pair's_order": {"agree": 89, "disagree": 4, "too_close_to_tell": 27}}, "all methods": {"on_each_member's_sign": {"agree": 16, "disagree": 0}, "on_each_pair's_order": {"agree": 73, "disagree": 22, "too_close_to_tell": 25}}, "HSE06-D3(BJ) against r²SCAN+rVV10": {"on_each_member's_sign": {"agree": 16, "disagree": 0}, "on_each_pair's_order": {"agree": 96, "disagree": 1, "too_close_to_tell": 23}, "mean_difference": 0.14, "mean_absolute_difference_as_percent_of_the_mean_size": 18.8, "mean_absolute_difference_in_changes_between_members_as_percent_of_their_mean_size": 21.9}, "rev-vdW-DF2 against r²SCAN+rVV10": {"on_each_member's_sign": {"agree": 16, "disagree": 0}, "on_each_pair's_order": {"agree": 94, "disagree": 2, "too_close_to_tell": 24}, "mean_difference": 0.005, "mean_absolute_difference_as_percent_of_the_mean_size": 4.0, "mean_absolute_difference_in_changes_between_members_as_percent_of_their_mean_size": 19.4}, "RPBE against r²SCAN+rVV10": {"on_each_member's_sign": {"agree": 16, "disagree": 0}, "on_each_pair's_order": {"agree": 81, "disagree": 15, "too_close_to_tell": 24}, "mean_difference": -0.0481, "mean_absolute_difference_as_percent_of_the_mean_size": 11.5, "mean_absolute_difference_in_changes_between_members_as_percent_of_their_mean_size": 50.8}}}, {"quantity": "the largest rise on the whole way from the reactants to the products, any desorption included, in eV", "methods_and_checks": ["Plane-wave PAW DFT on slabs in the DFT code, with no zero-point terms. A learned potential proposed the structures, r²SCAN+rVV10 converged them, and any other method is a single point on those. This sort of step missed our check against measurements. Against 3 measured activation energies of hydrides' and HCl's sticking on Si(001) and Ge(001), with zero-point terms added and the lowest of our mechanisms for each, r²SCAN+rVV10 was off by 0.33 eV on average (98% of their mean size), and too low in each. On the same structures the error was 0.26 eV (77%) in HSE06-D3(BJ), 0.21 eV (62%) in rev-vdW-DF2, 0.19 eV (57%) in RPBE. An apparent activation energy of sticking is only a rough measure of the saddle's energy from the gas. RPBE has no dispersion term, so can put a state that dispersion binds, as it does a large adsorbed molecule, far too high. The methods' agreement is therefore also counted without it."], "members": [{"member": "AsH₂C(CH₃)₃(g) → AsHC(CH₃)₃* + H*", "note": "Its reaction energy is for the product in which AsHC(CH₃)₃ goes to the Sn atom and H to the Ge atom, and its other values are for a path on which AsHC(CH₃)₃ goes to the Ge atom and H to the Sn atom.", "r²SCAN+rVV10": 0.73, "HSE06-D3(BJ)": 0.9, "rev-vdW-DF2": 0.72, "RPBE": 0.71}, {"member": "AsH₃(g) → AsH₂* + H*", "note": "Its own record lists a doubt. Its reaction energy is for the product in which AsH₂ goes to the Sn atom and H to the Ge atom, and its other values are for a path on which AsH₂ goes to the Ge atom and H to the Sn atom.", "r²SCAN+rVV10": 0.64, "HSE06-D3(BJ)": 0.76, "rev-vdW-DF2": 0.65, "RPBE": 0.67}, {"member": "BH₃(g) → BH₂* + H*", "note": "In its lowest product a fragment is also bonded to a further atom of the surface, and other members may have missed such a form.", "r²SCAN+rVV10": 0.94, "HSE06-D3(BJ)": 0.96, "rev-vdW-DF2": 0.88, "RPBE": 0.9}, {"member": "GeH₄(g) → GeH₃* + H*", "r²SCAN+rVV10": 0.71, "HSE06-D3(BJ)": 0.84, "rev-vdW-DF2": 0.69, "RPBE": 0.78}, {"member": "Ge₂H₆(g) → Ge₂H₅* + H*", "note": "Its own record lists a doubt.", "r²SCAN+rVV10": 0.63, "HSE06-D3(BJ)": 0.75, "rev-vdW-DF2": 0.58, "RPBE": 0.79}, {"member": "H₂O(g) → OH* + H*", "r²SCAN+rVV10": 0.88, "HSE06-D3(BJ)": 1.06, "rev-vdW-DF2": 0.9, "RPBE": 0.95}, {"member": "NH₃(g) → NH₂* + H*", "r²SCAN+rVV10": 1.51, "HSE06-D3(BJ)": 1.67, "rev-vdW-DF2": 1.48, "RPBE": 1.55}, {"member": "PH₃(g) → PH₂* + H*", "note": "Its reaction energy is for the product in which PH₂ goes to the Sn atom and H to the Ge atom, and its other values are for a path on which PH₂ goes to the Ge atom and H to the Sn atom.", "r²SCAN+rVV10": 0.82, "HSE06-D3(BJ)": 0.95, "rev-vdW-DF2": 0.84, "RPBE": 0.86}, {"member": "SbH₃(g) → SbH₂* + H*", "note": "Its own record lists a doubt. In its lowest product a fragment is also bonded to a further atom of the surface, and other members may have missed such a form. Its reaction energy is for the product in which SbH₂ goes to the Sn atom and H to the Ge atom, and its other values are for a path on which SbH₂ goes to the Ge atom and H to the Sn atom.", "r²SCAN+rVV10": 0.42, "HSE06-D3(BJ)": 0.53, "rev-vdW-DF2": 0.45, "RPBE": 0.49}, {"member": "SiHCl₃(g) → SiCl₃* + H*", "r²SCAN+rVV10": 0.65, "HSE06-D3(BJ)": 0.74, "rev-vdW-DF2": 0.65, "RPBE": 0.97}, {"member": "SiH₂Cl₂(g) → SiHCl₂* + H*", "r²SCAN+rVV10": 0.53, "HSE06-D3(BJ)": 0.68, "rev-vdW-DF2": 0.58, "RPBE": 0.84}, {"member": "SiH₃CH₃(g) → SiH₂CH₃* + H*", "r²SCAN+rVV10": 0.78, "HSE06-D3(BJ)": 0.93, "rev-vdW-DF2": 0.78, "RPBE": 0.92}, {"member": "SiH₃Cl(g) → SiH₂Cl* + H*", "r²SCAN+rVV10": 0.63, "HSE06-D3(BJ)": 0.78, "rev-vdW-DF2": 0.66, "RPBE": 0.78}, {"member": "SiH₄(g) → SiH₃* + H*", "r²SCAN+rVV10": 0.72, "HSE06-D3(BJ)": 0.86, "rev-vdW-DF2": 0.74, "RPBE": 0.84}, {"member": "Si₂H₆(g) → Si₂H₅* + H*", "note": "Its own record lists a doubt.", "r²SCAN+rVV10": 0.63, "HSE06-D3(BJ)": 0.85, "rev-vdW-DF2": 0.73, "RPBE": 0.96}, {"member": "Si₃H₈(g) → SiH(SiH₃)₂* + H*", "note": "Its own record lists a doubt.", "r²SCAN+rVV10": 0.71, "HSE06-D3(BJ)": 0.91, "rev-vdW-DF2": 0.68, "RPBE": 0.89}, {"member": "SnH₄(g) → SnH₃* + H*", "note": "Its value was withheld."}], "agreement": {"margin": 0.03, "all methods but RPBE": {"on_each_member's_sign": {"agree": 16, "disagree": 0}, "on_each_pair's_order": {"agree": 89, "disagree": 4, "too_close_to_tell": 27}}, "all methods": {"on_each_member's_sign": {"agree": 16, "disagree": 0}, "on_each_pair's_order": {"agree": 65, "disagree": 29, "too_close_to_tell": 26}}, "HSE06-D3(BJ) against r²SCAN+rVV10": {"on_each_member's_sign": {"agree": 16, "disagree": 0}, "on_each_pair's_order": {"agree": 96, "disagree": 1, "too_close_to_tell": 23}, "mean_difference": 0.14, "mean_absolute_difference_as_percent_of_the_mean_size": 18.8, "mean_absolute_difference_in_changes_between_members_as_percent_of_their_mean_size": 21.9}, "rev-vdW-DF2 against r²SCAN+rVV10": {"on_each_member's_sign": {"agree": 16, "disagree": 0}, "on_each_pair's_order": {"agree": 94, "disagree": 2, "too_close_to_tell": 24}, "mean_difference": 0.005, "mean_absolute_difference_as_percent_of_the_mean_size": 4.0, "mean_absolute_difference_in_changes_between_members_as_percent_of_their_mean_size": 19.4}, "RPBE against r²SCAN+rVV10": {"on_each_member's_sign": {"agree": 16, "disagree": 0}, "on_each_pair's_order": {"agree": 69, "disagree": 23, "too_close_to_tell": 28}, "mean_difference": 0.123, "mean_absolute_difference_as_percent_of_the_mean_size": 17.5, "mean_absolute_difference_in_changes_between_members_as_percent_of_their_mean_size": 56.8}}}, {"quantity": "the saddle's energy from the gas, in eV", "methods_and_checks": ["Plane-wave PAW DFT on slabs in the DFT code, with no zero-point terms. A learned potential proposed the structures, r²SCAN+rVV10 converged them, and any other method is a single point on those. This sort of step missed our check against measurements. Against 3 measured activation energies of hydrides' and HCl's sticking on Si(001) and Ge(001), with zero-point terms added and the lowest of our mechanisms for each, r²SCAN+rVV10 was off by 0.33 eV on average (98% of their mean size), and too low in each. On the same structures the error was 0.26 eV (77%) in HSE06-D3(BJ), 0.21 eV (62%) in rev-vdW-DF2, 0.19 eV (57%) in RPBE. An apparent activation energy of sticking is only a rough measure of the saddle's energy from the gas. RPBE has no dispersion term, so can put a state that dispersion binds, as it does a large adsorbed molecule, far too high. The methods' agreement is therefore also counted without it."], "members": [{"member": "AsH₂C(CH₃)₃(g) → AsHC(CH₃)₃* + H*", "note": "Its reaction energy is for the product in which AsHC(CH₃)₃ goes to the Sn atom and H to the Ge atom, and its other values are for a path on which AsHC(CH₃)₃ goes to the Ge atom and H to the Sn atom.", "r²SCAN+rVV10": -0.52, "HSE06-D3(BJ)": -0.57, "rev-vdW-DF2": -0.27, "RPBE": 0.49}, {"member": "AsH₃(g) → AsH₂* + H*", "note": "Its own record lists a doubt. Its reaction energy is for the product in which AsH₂ goes to the Sn atom and H to the Ge atom, and its other values are for a path on which AsH₂ goes to the Ge atom and H to the Sn atom.", "r²SCAN+rVV10": -0.23, "HSE06-D3(BJ)": -0.26, "rev-vdW-DF2": -0.01, "RPBE": 0.45}, {"member": "BH₃(g) → BH₂* + H*", "note": "In its lowest product a fragment is also bonded to a further atom of the surface, and other members may have missed such a form.", "r²SCAN+rVV10": -0.54, "HSE06-D3(BJ)": -0.49, "rev-vdW-DF2": -0.3, "RPBE": 0.03}, {"member": "GeH₄(g) → GeH₃* + H*", "r²SCAN+rVV10": 0.32, "HSE06-D3(BJ)": 0.34, "rev-vdW-DF2": 0.39, "RPBE": 0.78}, {"member": "Ge₂H₆(g) → Ge₂H₅* + H*", "note": "Its own record lists a doubt.", "r²SCAN+rVV10": 0.04, "HSE06-D3(BJ)": -0.02, "rev-vdW-DF2": 0.09, "RPBE": 0.79}, {"member": "H₂O(g) → OH* + H*", "r²SCAN+rVV10": 0.2, "HSE06-D3(BJ)": 0.47, "rev-vdW-DF2": 0.38, "RPBE": 0.74}, {"member": "NH₃(g) → NH₂* + H*", "r²SCAN+rVV10": 0.3, "HSE06-D3(BJ)": 0.49, "rev-vdW-DF2": 0.49, "RPBE": 0.92}, {"member": "PH₃(g) → PH₂* + H*", "note": "Its reaction energy is for the product in which PH₂ goes to the Sn atom and H to the Ge atom, and its other values are for a path on which PH₂ goes to the Ge atom and H to the Sn atom.", "r²SCAN+rVV10": -0.2, "HSE06-D3(BJ)": -0.17, "rev-vdW-DF2": 0.03, "RPBE": 0.48}, {"member": "SbH₃(g) → SbH₂* + H*", "note": "Its own record lists a doubt. In its lowest product a fragment is also bonded to a further atom of the surface, and other members may have missed such a form. Its reaction energy is for the product in which SbH₂ goes to the Sn atom and H to the Ge atom, and its other values are for a path on which SbH₂ goes to the Ge atom and H to the Sn atom.", "r²SCAN+rVV10": -0.38, "HSE06-D3(BJ)": -0.48, "rev-vdW-DF2": -0.16, "RPBE": 0.34}, {"member": "SiHCl₃(g) → SiCl₃* + H*", "r²SCAN+rVV10": 0.24, "HSE06-D3(BJ)": 0.15, "rev-vdW-DF2": 0.27, "RPBE": 0.97}, {"member": "SiH₂Cl₂(g) → SiHCl₂* + H*", "r²SCAN+rVV10": 0.15, "HSE06-D3(BJ)": 0.12, "rev-vdW-DF2": 0.24, "RPBE": 0.84}, {"member": "SiH₃CH₃(g) → SiH₂CH₃* + H*", "r²SCAN+rVV10": 0.28, "HSE06-D3(BJ)": 0.3, "rev-vdW-DF2": 0.41, "RPBE": 0.92}, {"member": "SiH₃Cl(g) → SiH₂Cl* + H*", "r²SCAN+rVV10": 0.24, "HSE06-D3(BJ)": 0.23, "rev-vdW-DF2": 0.33, "RPBE": 0.78}, {"member": "SiH₄(g) → SiH₃* + H*", "r²SCAN+rVV10": 0.36, "HSE06-D3(BJ)": 0.38, "rev-vdW-DF2": 0.46, "RPBE": 0.84}, {"member": "Si₂H₆(g) → Si₂H₅* + H*", "note": "Its own record lists a doubt.", "r²SCAN+rVV10": 0.1, "HSE06-D3(BJ)": 0.1, "rev-vdW-DF2": 0.3, "RPBE": 0.96}, {"member": "Si₃H₈(g) → SiH(SiH₃)₂* + H*", "note": "Its own record lists a doubt.", "r²SCAN+rVV10": -0.02, "HSE06-D3(BJ)": -0.15, "rev-vdW-DF2": 0.07, "RPBE": 0.89}, {"member": "SnH₄(g) → SnH₃* + H*", "note": "Its value was withheld."}], "agreement": {"margin": 0.03, "all methods but RPBE": {"on_each_member's_sign": {"agree": 12, "disagree": 1, "too_close_to_tell": 3}, "on_each_pair's_order": {"agree": 100, "disagree": 7, "too_close_to_tell": 13}}, "all methods": {"on_each_member's_sign": {"agree": 9, "disagree": 5, "too_close_to_tell": 2}, "on_each_pair's_order": {"agree": 72, "disagree": 33, "too_close_to_tell": 15}}, "HSE06-D3(BJ) against r²SCAN+rVV10": {"on_each_member's_sign": {"agree": 14, "disagree": 0, "too_close_to_tell": 2}, "on_each_pair's_order": {"agree": 104, "disagree": 6, "too_close_to_tell": 10}, "mean_difference": 0.00625, "mean_absolute_difference_as_percent_of_the_mean_size": 26.7, "mean_absolute_difference_in_changes_between_members_as_percent_of_their_mean_size": 31.4}, "rev-vdW-DF2 against r²SCAN+rVV10": {"on_each_member's_sign": {"agree": 13, "disagree": 0, "too_close_to_tell": 3}, "on_each_pair's_order": {"agree": 104, "disagree": 3, "too_close_to_tell": 13}, "mean_difference": 0.149, "mean_absolute_difference_as_percent_of_the_mean_size": 57.8, "mean_absolute_difference_in_changes_between_members_as_percent_of_their_mean_size": 25.3}, "RPBE against r²SCAN+rVV10": {"on_each_member's_sign": {"agree": 10, "disagree": 4, "too_close_to_tell": 2}, "on_each_pair's_order": {"agree": 81, "disagree": 26, "too_close_to_tell": 13}, "mean_difference": 0.68, "mean_absolute_difference_as_percent_of_the_mean_size": 264.1, "mean_absolute_difference_in_changes_between_members_as_percent_of_their_mean_size": 50.8}}}, {"quantity": "the adsorption energy, in eV", "methods_and_checks": ["Plane-wave PAW DFT on slabs in the DFT code, with no zero-point terms. A learned potential proposed the structures, r²SCAN+rVV10 converged them, and any other method is a single point on those. This sort of step missed our check against measurements. Against 3 measured activation energies of hydrides' and HCl's sticking on Si(001) and Ge(001), with zero-point terms added and the lowest of our mechanisms for each, r²SCAN+rVV10 was off by 0.33 eV on average (98% of their mean size), and too low in each. On the same structures the error was 0.26 eV (77%) in HSE06-D3(BJ), 0.21 eV (62%) in rev-vdW-DF2, 0.19 eV (57%) in RPBE. An apparent activation energy of sticking is only a rough measure of the saddle's energy from the gas. RPBE has no dispersion term, so can put a state that dispersion binds, as it does a large adsorbed molecule, far too high. The methods' agreement is therefore also counted without it."], "members": [{"member": "AsH₂C(CH₃)₃(g) → AsHC(CH₃)₃* + H*", "note": "Its reaction energy is for the product in which AsHC(CH₃)₃ goes to the Sn atom and H to the Ge atom, and its other values are for a path on which AsHC(CH₃)₃ goes to the Ge atom and H to the Sn atom.", "r²SCAN+rVV10": -1.26, "HSE06-D3(BJ)": -1.47, "rev-vdW-DF2": -1.0, "RPBE": -0.22}, {"member": "AsH₃(g) → AsH₂* + H*", "note": "Its own record lists a doubt. Its reaction energy is for the product in which AsH₂ goes to the Sn atom and H to the Ge atom, and its other values are for a path on which AsH₂ goes to the Ge atom and H to the Sn atom.", "r²SCAN+rVV10": -0.87, "HSE06-D3(BJ)": -1.02, "rev-vdW-DF2": -0.66, "RPBE": -0.22}, {"member": "BH₃(g) → BH₂* + H*", "note": "In its lowest product a fragment is also bonded to a further atom of the surface, and other members may have missed such a form.", "r²SCAN+rVV10": -1.48, "HSE06-D3(BJ)": -1.45, "rev-vdW-DF2": -1.19, "RPBE": -0.88}, {"member": "GeH₄(g) → GeH₃* + H*", "r²SCAN+rVV10": -0.39, "HSE06-D3(BJ)": -0.5, "rev-vdW-DF2": -0.3, "RPBE": 0.2}, {"member": "Ge₂H₆(g) → Ge₂H₅* + H*", "note": "Its own record lists a doubt.", "r²SCAN+rVV10": -0.59, "HSE06-D3(BJ)": -0.78, "rev-vdW-DF2": -0.49, "RPBE": 0.21}, {"member": "H₂O(g) → OH* + H*", "r²SCAN+rVV10": -0.68, "HSE06-D3(BJ)": -0.6, "rev-vdW-DF2": -0.52, "RPBE": -0.22}, {"member": "NH₃(g) → NH₂* + H*", "r²SCAN+rVV10": -1.21, "HSE06-D3(BJ)": -1.18, "rev-vdW-DF2": -0.99, "RPBE": -0.63}, {"member": "PH₃(g) → PH₂* + H*", "note": "Its reaction energy is for the product in which PH₂ goes to the Sn atom and H to the Ge atom, and its other values are for a path on which PH₂ goes to the Ge atom and H to the Sn atom.", "r²SCAN+rVV10": -1.02, "HSE06-D3(BJ)": -1.12, "rev-vdW-DF2": -0.81, "RPBE": -0.37}, {"member": "SbH₃(g) → SbH₂* + H*", "note": "Its own record lists a doubt. In its lowest product a fragment is also bonded to a further atom of the surface, and other members may have missed such a form. Its reaction energy is for the product in which SbH₂ goes to the Sn atom and H to the Ge atom, and its other values are for a path on which SbH₂ goes to the Ge atom and H to the Sn atom.", "r²SCAN+rVV10": -0.8, "HSE06-D3(BJ)": -1.01, "rev-vdW-DF2": -0.61, "RPBE": -0.15}, {"member": "SiHCl₃(g) → SiCl₃* + H*", "r²SCAN+rVV10": -0.41, "HSE06-D3(BJ)": -0.6, "rev-vdW-DF2": -0.37, "RPBE": 0.28}, {"member": "SiH₂Cl₂(g) → SiHCl₂* + H*", "r²SCAN+rVV10": -0.38, "HSE06-D3(BJ)": -0.56, "rev-vdW-DF2": -0.33, "RPBE": 0.33}, {"member": "SiH₃CH₃(g) → SiH₂CH₃* + H*", "r²SCAN+rVV10": -0.49, "HSE06-D3(BJ)": -0.64, "rev-vdW-DF2": -0.37, "RPBE": 0.29}, {"member": "SiH₃Cl(g) → SiH₂Cl* + H*", "r²SCAN+rVV10": -0.39, "HSE06-D3(BJ)": -0.55, "rev-vdW-DF2": -0.32, "RPBE": 0.28}, {"member": "SiH₄(g) → SiH₃* + H*", "r²SCAN+rVV10": -0.36, "HSE06-D3(BJ)": -0.48, "rev-vdW-DF2": -0.28, "RPBE": 0.24}, {"member": "Si₂H₆(g) → Si₂H₅* + H*", "note": "Its own record lists a doubt.", "r²SCAN+rVV10": -0.53, "HSE06-D3(BJ)": -0.76, "rev-vdW-DF2": -0.43, "RPBE": 0.41}, {"member": "Si₃H₈(g) → SiH(SiH₃)₂* + H*", "note": "Its own record lists a doubt.", "r²SCAN+rVV10": -0.73, "HSE06-D3(BJ)": -1.06, "rev-vdW-DF2": -0.61, "RPBE": 0.51}, {"member": "SnH₄(g) → SnH₃* + H*", "note": "Its own record lists a doubt. Its reaction energy is for the product in which SnH₃ goes to the Sn atom and H to the Ge atom, and its other values are for a path on which SnH₃ goes to the Ge atom and H to the Sn atom.", "r²SCAN+rVV10": -0.52, "HSE06-D3(BJ)": -0.61, "rev-vdW-DF2": -0.4, "RPBE": -0.01}], "agreement": {"margin": 0.03, "all methods but RPBE": {"on_each_member's_sign": {"agree": 17, "disagree": 0}, "on_each_pair's_order": {"agree": 112, "disagree": 5, "too_close_to_tell": 19}}, "all methods": {"on_each_member's_sign": {"agree": 7, "disagree": 9, "too_close_to_tell": 1}, "on_each_pair's_order": {"agree": 84, "disagree": 34, "too_close_to_tell": 18}}, "HSE06-D3(BJ) against r²SCAN+rVV10": {"on_each_member's_sign": {"agree": 17, "disagree": 0}, "on_each_pair's_order": {"agree": 114, "disagree": 5, "too_close_to_tell": 17}, "mean_difference": -0.134, "mean_absolute_difference_as_percent_of_the_mean_size": 21.1, "mean_absolute_difference_in_changes_between_members_as_percent_of_their_mean_size": 29.7}, "rev-vdW-DF2 against r²SCAN+rVV10": {"on_each_member's_sign": {"agree": 17, "disagree": 0}, "on_each_pair's_order": {"agree": 120, "disagree": 0, "too_close_to_tell": 16}, "mean_difference": 0.143, "mean_absolute_difference_as_percent_of_the_mean_size": 20.1, "mean_absolute_difference_in_changes_between_members_as_percent_of_their_mean_size": 22.2}, "RPBE against r²SCAN+rVV10": {"on_each_member's_sign": {"agree": 7, "disagree": 9, "too_close_to_tell": 1}, "on_each_pair's_order": {"agree": 95, "disagree": 23, "too_close_to_tell": 18}, "mean_difference": 0.715, "mean_absolute_difference_as_percent_of_the_mean_size": 100.4, "mean_absolute_difference_in_changes_between_members_as_percent_of_their_mean_size": 53.9}}}, {"quantity": "the reaction energy, in eV", "methods_and_checks": ["Plane-wave PAW DFT on slabs in the DFT code, with no zero-point terms. A learned potential proposed the structures, r²SCAN+rVV10 converged them, and any other method is a single point on those. This sort of step missed our check against measurements. Against 3 measured activation energies of hydrides' and HCl's sticking on Si(001) and Ge(001), with zero-point terms added and the lowest of our mechanisms for each, r²SCAN+rVV10 was off by 0.33 eV on average (98% of their mean size), and too low in each. On the same structures the error was 0.26 eV (77%) in HSE06-D3(BJ), 0.21 eV (62%) in rev-vdW-DF2, 0.19 eV (57%) in RPBE. An apparent activation energy of sticking is only a rough measure of the saddle's energy from the gas. RPBE has no dispersion term, so can put a state that dispersion binds, as it does a large adsorbed molecule, far too high. The methods' agreement is therefore also counted without it."], "members": [{"member": "AsH₂C(CH₃)₃(g) → AsHC(CH₃)₃* + H*", "note": "Its reaction energy is for the product in which AsHC(CH₃)₃ goes to the Sn atom and H to the Ge atom, and its other values are for a path on which AsHC(CH₃)₃ goes to the Ge atom and H to the Sn atom.", "r²SCAN+rVV10": -1.48, "HSE06-D3(BJ)": -1.57, "rev-vdW-DF2": -1.13, "RPBE": -0.39}, {"member": "AsH₃(g) → AsH₂* + H*", "note": "Its own record lists a doubt. Its reaction energy is for the product in which AsH₂ goes to the Sn atom and H to the Ge atom, and its other values are for a path on which AsH₂ goes to the Ge atom and H to the Sn atom.", "r²SCAN+rVV10": -1.24, "HSE06-D3(BJ)": -1.26, "rev-vdW-DF2": -0.94, "RPBE": -0.57}, {"member": "BH₃(g) → BH₂* + H*", "note": "In its lowest product a fragment is also bonded to a further atom of the surface, and other members may have missed such a form.", "r²SCAN+rVV10": -1.35, "HSE06-D3(BJ)": -1.23, "rev-vdW-DF2": -1.07, "RPBE": -0.68}, {"member": "GeH₄(g) → GeH₃* + H*", "r²SCAN+rVV10": -1.14, "HSE06-D3(BJ)": -1.17, "rev-vdW-DF2": -0.82, "RPBE": -0.5}, {"member": "Ge₂H₆(g) → Ge₂H₅* + H*", "note": "Its own record lists a doubt.", "r²SCAN+rVV10": -1.49, "HSE06-D3(BJ)": -1.6, "rev-vdW-DF2": -1.15, "RPBE": -0.47}, {"member": "H₂O(g) → OH* + H*", "r²SCAN+rVV10": -0.74, "HSE06-D3(BJ)": -0.55, "rev-vdW-DF2": -0.41, "RPBE": -0.15}, {"member": "NH₃(g) → NH₂* + H*", "r²SCAN+rVV10": -0.42, "HSE06-D3(BJ)": -0.3, "rev-vdW-DF2": -0.09, "RPBE": 0.25}, {"member": "PH₃(g) → PH₂* + H*", "note": "Its reaction energy is for the product in which PH₂ goes to the Sn atom and H to the Ge atom, and its other values are for a path on which PH₂ goes to the Ge atom and H to the Sn atom.", "r²SCAN+rVV10": -1.01, "HSE06-D3(BJ)": -1.01, "rev-vdW-DF2": -0.69, "RPBE": -0.37}, {"member": "SbH₃(g) → SbH₂* + H*", "note": "Its own record lists a doubt. In its lowest product a fragment is also bonded to a further atom of the surface, and other members may have missed such a form. Its reaction energy is for the product in which SbH₂ goes to the Sn atom and H to the Ge atom, and its other values are for a path on which SbH₂ goes to the Ge atom and H to the Sn atom.", "r²SCAN+rVV10": -1.58, "HSE06-D3(BJ)": -1.67, "rev-vdW-DF2": -1.27, "RPBE": -0.7}, {"member": "SiHCl₃(g) → SiCl₃* + H*", "note": "In RPBE another of its products lies lower.", "r²SCAN+rVV10": -1.16, "HSE06-D3(BJ)": -1.33, "rev-vdW-DF2": -0.9, "RPBE": -0.19}, {"member": "SiH₂Cl₂(g) → SiHCl₂* + H*", "r²SCAN+rVV10": -1.13, "HSE06-D3(BJ)": -1.26, "rev-vdW-DF2": -0.85, "RPBE": -0.17}, {"member": "SiH₃CH₃(g) → SiH₂CH₃* + H*", "r²SCAN+rVV10": -1.06, "HSE06-D3(BJ)": -1.12, "rev-vdW-DF2": -0.72, "RPBE": -0.26}, {"member": "SiH₃Cl(g) → SiH₂Cl* + H*", "note": "In RPBE another of its products lies lower.", "r²SCAN+rVV10": -1.04, "HSE06-D3(BJ)": -1.12, "rev-vdW-DF2": -0.74, "RPBE": -0.21}, {"member": "SiH₄(g) → SiH₃* + H*", "r²SCAN+rVV10": -0.95, "HSE06-D3(BJ)": -0.99, "rev-vdW-DF2": -0.62, "RPBE": -0.33}, {"member": "Si₂H₆(g) → Si₂H₅* + H*", "note": "Its own record lists a doubt.", "r²SCAN+rVV10": -1.22, "HSE06-D3(BJ)": -1.35, "rev-vdW-DF2": -0.89, "RPBE": -0.23}, {"member": "Si₃H₈(g) → SiH(SiH₃)₂* + H*", "note": "Its own record lists a doubt.", "r²SCAN+rVV10": -1.5, "HSE06-D3(BJ)": -1.72, "rev-vdW-DF2": -1.14, "RPBE": -0.2}, {"member": "SnH₄(g) → SnH₃* + H*", "note": "Its own record lists a doubt. Its reaction energy is for the product in which SnH₃ goes to the Sn atom and H to the Ge atom, and its other values are for a path on which SnH₃ goes to the Ge atom and H to the Sn atom.", "r²SCAN+rVV10": -1.44, "HSE06-D3(BJ)": -1.46, "rev-vdW-DF2": -1.17, "RPBE": -0.63}], "agreement": {"margin": 0.03, "all methods but RPBE": {"on_each_member's_sign": {"agree": 17, "disagree": 0}, "on_each_pair's_order": {"agree": 114, "disagree": 6, "too_close_to_tell": 16}}, "all methods": {"on_each_member's_sign": {"agree": 16, "disagree": 1}, "on_each_pair's_order": {"agree": 79, "disagree": 38, "too_close_to_tell": 19}}, "HSE06-D3(BJ) against r²SCAN+rVV10": {"on_each_member's_sign": {"agree": 17, "disagree": 0}, "on_each_pair's_order": {"agree": 118, "disagree": 4, "too_close_to_tell": 14}, "mean_difference": -0.0447, "mean_absolute_difference_as_percent_of_the_mean_size": 8.1, "mean_absolute_difference_in_changes_between_members_as_percent_of_their_mean_size": 35.7}, "rev-vdW-DF2 against r²SCAN+rVV10": {"on_each_member's_sign": {"agree": 17, "disagree": 0}, "on_each_pair's_order": {"agree": 122, "disagree": 1, "too_close_to_tell": 13}, "mean_difference": 0.315, "mean_absolute_difference_as_percent_of_the_mean_size": 26.8, "mean_absolute_difference_in_changes_between_members_as_percent_of_their_mean_size": 9.9}, "RPBE against r²SCAN+rVV10": {"on_each_member's_sign": {"agree": 16, "disagree": 1}, "on_each_pair's_order": {"agree": 88, "disagree": 28, "too_close_to_tell": 20}, "mean_difference": 0.832, "mean_absolute_difference_as_percent_of_the_mean_size": 70.9, "mean_absolute_difference_in_changes_between_members_as_percent_of_their_mean_size": 67.6}}}]}